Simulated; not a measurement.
{"formula": "Na3Th2PuN6", "space_group": "C2/m", "property": "relaxed structure and formation energy", "method": {"name": "r²SCAN", "program": "dft", "known_error": "On compounds of Pa to Cm in our tests, with or without rVV10, it missed over 50 measured formation enthalpies by 0.07 to 0.08 eV per atom and 147 volumes by 2.2% on average."}, "notes": ["A learned potential took the relaxation's first steps, and DFT finished it. No distortion of lower symmetry was looked for, except any that an order of spins or orbitals brings, so the crystal may be unstable against one.", "The values with spin–orbit coupling rest on a further run, with no atom moved and the spins started along c. All the others leave it out. With Pa to Cm we haven't tested the coupling's effect on the formation energy against measurement, and it can differ much between functionals and between programs.", "The hull is built from a list of measured and predicted phases of these elements, in the same method. Most of those were relaxed by a learned potential and then loosely by DFT, which in a few left the potential's cell as it was.", "In our tests the cohesive energies of Th to Cm missed by up to 1 eV per atom.", "The density takes Pu's mass number as 244.", "A label such as Na1 counts that element's sites, in the structure's order.", "The formation energy is relative to bcc Na, fcc Th, distorted δ-Pu (not its usual form, antiferromagnetic in r²SCAN, unlike the real metal) and N₂ molecules.", "Our list of phases has no other structure of this formula, so none was compared.", "A partly filled 5f shell has several states in r²SCAN, and a calculation can end in one that is up to 0.1 eV per atom above the lowest, with another gap and another ranking of the magnetic orders.", "The moments on plutonium are the spins alone, without the orbital moment, which opposes the spin and is usually as large or larger. The real moments on plutonium, and their order, may be quite different, or they may vanish.", "Thorium and plutonium have no stable isotopes, so this crystal is radioactive.", "With spin–orbit coupling a gap in r²SCAN is usually too narrow, so it needn't be nearer the real one than the gap without.", "r²SCAN can choose the wrong magnetic order, or give one to a crystal that really has none."], "caution": "Some of these results are doubtful; see the notes after them.", "values": {"formation_energy_eV_per_atom": -1.03, "energy_above_hull_meV_per_atom": 59, "cohesive_energy_eV_per_atom": 4.95, "band_gap_eV": 0.98, "gap_is_direct": false, "least_direct_gap_eV": 1.16, "density_g_per_cm3": 7.49, "volume_Å3_per_atom": 15.9, "magnetic_order": "ferromagnetic", "kind_of_order_is_decided_in_this_method": false, "net_moment_μB_per_formula_unit": 1.0, "formation_energy_with_spin_orbit_eV_per_atom": -1.077, "band_gap_with_spin_orbit_eV": 0.88, "dimensions_of_bonding": 3, "is_polar": false, "nearest_neighbours_Å": {"Pu–N": 2.14, "Th–N": 2.43, "Na–N": 2.54}, "neighbours": {"Na1": "6 N (4 at 2.67 and 2 at 2.86 Å) [NaN₆ octahedron, angles 74 to 106°]", "Na2": "6 N (2 at 2.54, 2 at 2.61 and 2 at 3.08 Å) [NaN₆ octahedron, uneven bonds, angles 77 to 103°]", "Th": "6 N (2 at 2.43, 2 at 2.44 and 2 at 2.45 Å), 6 Na (2 at 3.51, 2 at 3.55 and 2 at 3.63 Å), 3 Th (2 at 3.58 and 1 at 3.62 Å) and 3 Pu (2 at 3.59 and 1 at 3.60 Å)", "Pu": "6 N (4 at 2.14 and 2 at 2.15 Å), 6 Na (4 at 3.40 and 2 at 3.54 Å) and 6 Th (4 at 3.59 and 2 at 3.60 Å) [PuN₆ octahedron, angles 83 to 97°]", "N1": "1 Pu at 2.15 Å, 2 Th at 2.43 Å and 3 Na (2 at 2.54 and 1 at 2.86 Å)", "N2": "1 Pu at 2.14 Å, 2 Th at 2.44 and 2.45 Å and 3 Na (1 at 2.61, 1 at 2.67 and 1 at 3.08 Å)"}, "shortest_distances_of_other_pairs_Å": {"Na–Na": 3.17}, "lowest_mixture_of_other_formulas": [{"formula": "NaTh2N3", "space_group": "Immm", "share_of_atoms": 0.5, "formation_energy_eV_per_atom": -1.504, "structure_is_from": "our own calculations"}, {"formula": "Na2PuN2", "space_group": "R-3m", "share_of_atoms": 0.208, "formation_energy_eV_per_atom": -0.767, "structure_is_from": "Alexandria"}, {"formula": "NaPuN2", "space_group": "R-3m", "share_of_atoms": 0.167, "formation_energy_eV_per_atom": -0.955, "structure_is_from": "Alexandria"}, {"formula": "NaN2", "space_group": "P4/mmm", "share_of_atoms": 0.125, "formation_energy_eV_per_atom": -0.142, "structure_is_from": "OQMD"}], "energy_above_that_mixture_meV_per_atom": 59}, "structure": {"cell": {"a": 6.204, "b": 10.814, "c": 6.026, "beta": 109.28}, "sites": [["Na", "2a", 0, 0, 0], ["Na", "4g", 0, 0.3536, 0], ["Th", "4h", 0, 0.1672, 0.5], ["Pu", "2d", 0, 0.5, 0.5], ["N", "4i", 0.2582, 0, 0.6856], ["N", "8j", 0.2086, 0.3519, 0.6886]], "relaxed_in": "r²SCAN", "before_relaxation": {"source": "a calculated one from the Alexandria database", "space_group": "C2/m", "cell": {"a": 6.228, "b": 10.846, "c": 6.081, "beta": 109.25}, "sites": [["Na", "2a", 0, 0, 0], ["Na", "4g", 0, 0.3524, 0], ["Th", "4h", 0, 0.1671, 0.5], ["Pu", "2d", 0, 0.5, 0.5], ["N", "4i", 0.2573, 0, 0.684], ["N", "8j", 0.2089, 0.3512, 0.6865]]}}, "notes_on_the_results": {"notes": ["Another state ties with parallel spins, which are shown by convention.", "The lowest orders that were compared lie within 1 meV per magnetic atom of each other, so in this method the crystal would order only below about 10 K, if at all, unless other pairs of spins couple more strongly.", "Through its 6 N, each Na shares edges with 6 Na, 4 Th and 2 Pu, and corners with 4 Th and 2 Pu. Through its 6 N, Th shares edges with 6 Na, 3 Th and 3 Pu, and corners with 6 Na. Through its 6 N, Pu shares edges with 6 Na and 6 Th, and corners with 6 Na.", "The magnetic order is undecided, since the lowest states are too close to rank with confidence.", "The gap depends on the order: in r²SCAN and on the same k-points, another state, with opposed spins and no net moment, has a gap that is 0.16 eV wider.", "The band gap is indirect, from Γ to the zone-boundary point k = (0, 1, 0). Both edges of the gap belong to the majority spin. The least direct gap within one spin lies at Γ. r²SCAN puts the filled 5f levels of plutonium too high and the empty ones too low, so the real gap may be much wider than r²SCAN's. Here k is in the reciprocal axes of the conventional cell."]}, "run_times": {"relaxation_and_ground_state": ["The learned potential PET-OMat, first guess at the structure, which DFT may not use (12 atoms): 9 s on 4 vCPUs (Intel Xeon).", "r²SCAN single point, 8 runs: from 10 s (12 atoms, 36 k-points, light settings) to 62 s (24 atoms, 18 k-points, spin-polarised, light settings) on 4 vCPUs (Intel Xeon), summing to 4.7 min.", "r²SCAN single point, 11 runs (spin-polarised): from 19 s (12 atoms, 216 k-points) to 49 s (24 atoms, 20 k-points, light settings) on 16 vCPUs, summing to 6.4 min.", "r²SCAN relaxation (12 atoms, 60 k-points, spin-polarised, 7 steps): 55 s on 16 vCPUs (Intel Xeon).", "r²SCAN single point with band energies, 2 runs (12 atoms, 216 k-points, spin-polarised): 15 s (bands at 21 k-points) and 53 s (bands at 211 k-points) on 16 vCPUs.", "r²SCAN single point with band energies (12 atoms, 4×4×4 k-mesh, bands at 10 k-points, spin-polarised): 40 s on 4 vCPUs (Intel Xeon).", "r²SCAN+SOC single point with band energies, 2 runs (12 atoms, 4×4×4 k-mesh): 70 s (bands at 10 k-points) and 3.0 min (with a search for the band edges over many further k-points) on 16 vCPUs (Intel Xeon).", "Together these used 3.7 vCPU-hours."]}}